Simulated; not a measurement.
{"reaction": "SiMe3(NHiPr) → SiHMe3 + HN=CMe2", "what": "β-Hydride elimination from NHiPr in (isopropylamino)trimethylsilane, in the gas", "ligands": {"Me": "methyl", "NHiPr": "isopropylamido"}, "about": "Each species is calculated as one uncharged molecule in vacuum, in its lowest form found, whatever its form in a real solid, liquid or vapour. Molecules are chosen to fill series, and some have never been made.", "series": ["β-Hydride elimination from NHiPr in MMe3(NHiPr), in the gas", "β-Hydride elimination from X in SiMe3X, in the gas", "β-Hydride elimination from NHiPr in Si(NHiPr)Z3, in the gas"], "method": {"program": "The DFT code, in Gaussian basis sets, with all electrons and scalar relativity (X2C).", "structures": "Shapes, conformers and spins were searched with the learned potential OrbMol-v2. The lowest few of each spin were then relaxed in PBE0-D3(BJ), which also gave the harmonic vibrations. That used x2c-TZVPPall on C and H, and the energies' basis on other atoms.", "energies": "Single points on those structures, each with a search for lower electronic states, in x2c-TZVPPall (quadruple zeta from K on) with added diffuse functions, and with no counterpoise correction. Open shells are unrestricted, and so is a singlet where that lowers it. Each species has the spin that is lowest in ωB97M-V, which is the main method. ωB97M(2) is a double hybrid.", "CCSD(T)": "On restricted Hartree–Fock orbitals, in x2c-TZVPPall, plus MP2's change on going to x2c-QZVPPall with added diffuse functions. Hf to Hg instead have cc-pwCVTZ-PP and cc-pwCVQZ-PP, with core potentials. The valence is correlated, with any shells just under it, and the rest is frozen. It isn't extrapolated to a complete basis.", "thermal_terms": "An ideal gas at 1 bar, of rigid rotors with PBE0-D3(BJ)'s unscaled harmonic vibrations. The entropy of modes under about 100 cm⁻¹ is damped by Grimme's formula. Only one conformer counts, so entropies and free energies of floppy molecules are rough. All the methods share these terms, and the spin–orbit shift.", "charges_and_bond_orders": "Intrinsic charges and spin populations come from the DFT code's own form of intrinsic atomic orbitals, and bond orders are Wiberg–Mayer indices in similar orbitals.", "spin_orbit_coupling": "Only degenerate radicals' first-order lowering is counted, from their PBE0 orbitals, or for a free atom from the DFT code's built-in PBE atom."}, "check_against_measurements": "This kind of step is unchecked, as the check had no such case. On 16 measured enthalpies of reductive elimination (of H2, CH4, SiH4 or a halogen, mostly from groups 13 and 14), ωB97M-V is off by a mean of 11 kJ/mol (3.7%), and passes the marks that were set beforehand.", "check_of_the_search": "Of 139 random reactions that were searched again, with 2.5 times the effort and other random starts, 0 of 263 species and 2 of 32 saddles came out over 4 kJ/mol lower. The largest fall in a barrier was 41 kJ/mol (13%). The reaction enthalpies moved by a mean of 0.1 kJ/mol (0.04%). That leaves out 1 whose repeat hadn't ended.", "products_less_reactants": {"enthalpy_at_298_K_kJ_per_mol": {"ωB97M-V": 136.6, "PBE0-D3(BJ)": 140.4, "r²SCAN-D4": 133.6, "ωB97M(2)": 135.9, "CCSD(T)": 134.9}, "agreement": "The 5 values agree on its sign. They span 7 kJ/mol, or 5% of ωB97M-V's.", "its_parts_kJ_per_mol": {"ωB97M-V electronic energy": 150.9, "spin–orbit shift": 0.0, "PBE0-D3(BJ) zero-point energy": -15.0, "heating to 298 K": 0.7}, "PBE0-D3(BJ)_entropy_at_298_K_J_per_mol_K": 164, "ωB97M-V_Gibbs_energy_at_1_bar_kJ_per_mol": {"298 K": 88, "500 K": 53, "700 K": 19}, "D3(BJ)_dispersion's_part_of_PBE0's_value_kJ_per_mol": 15.9}, "barrier": {"path": "One step, in the reactant's spin, in which a hydrogen moves from the ligand's β carbon to the centre, through a four-membered ring. No other mechanism was searched, and one may be faster.", "search": "It's the lowest found in 16 tries with the learned potential OrbMol-v2, refined in PBE0-D3(BJ). Only the potential's own saddle, which lies close by, was followed downhill to both sides.", "check_against_measurements": "This reaction counts as unchecked, as the check had too few cases like it. A check on 9 measured activation energies (of β-hydride elimination from alkyls of B, Al and Ga, and of the decay of SiH4, Si2H6 and GeH4) missed its marks, as only 5 gave a saddle in PBE0. With ωB97M-V added for such saddles, 9 of the same cases give one, and ωB97M-V is off by a mean of 10 kJ/mol (6.3%), and most on Si2H6, whose saddle lies under its products. Its changes between like molecules are 83% off, and too few are clear for a verdict.", "from_the_separate_reactants_to_the_saddle_without_tunnelling": {"enthalpy_at_298_K_kJ_per_mol": {"ωB97M-V": 313.7, "PBE0-D3(BJ)": 304.9, "r²SCAN-D4": 296.8, "ωB97M(2)": 317.2, "CCSD(T)": 317.4}, "agreement": "The 5 values agree on its sign. They span 21 kJ/mol, or 7% of ωB97M-V's.", "its_parts_kJ_per_mol": {"ωB97M-V electronic energy": 328.1, "spin–orbit shift": 0.0, "PBE0-D3(BJ) zero-point energy": -12.3, "heating to 298 K": -2.1}, "PBE0-D3(BJ)_entropy_at_298_K_J_per_mol_K": -17, "ωB97M-V_Gibbs_energy_at_1_bar_kJ_per_mol": {"298 K": 319, "500 K": 322, "700 K": 324}, "D3(BJ)_dispersion's_part_of_PBE0's_value_kJ_per_mol": -3.8}, "saddle_in_PBE0-D3(BJ)": {"imaginary_wavenumber_cm⁻¹": 654, "breaking": [{"bond": "C–H", "length_Å": 1.475, "order": 0.34}, {"bond": "Si–N", "length_Å": 2.169, "order": 0.27}], "forming": [{"bond": "Si–H", "length_Å": 1.629, "order": 0.42}], "moving_hydrogen's_intrinsic_charge_e": -0.1, "centre's_intrinsic_charge_e": 1.23, "atoms_Å": "Si 0.000 0.000 0.000; C -0.267 1.234 -1.385; H -0.925 2.049 -1.085; H -0.699 0.721 -2.248; H 0.684 1.665 -1.710; C 0.236 -1.646 -0.953; H 0.489 -2.466 -0.274; H -0.685 -1.926 -1.478; H 1.035 -1.572 -1.697; C -1.386 -0.466 1.167; H -1.018 -1.120 1.960; H -2.128 -1.042 0.607; H -1.847 0.406 1.625; C 1.812 0.148 2.608; C 1.642 0.983 1.364; C 2.929 1.548 0.819; N 0.494 1.684 1.275; H 2.549 -0.644 2.477; H 2.151 0.822 3.399; H 0.860 -0.274 2.923; H 1.564 -0.154 0.427; H 3.235 2.357 1.489; H 2.783 1.969 -0.176; H 3.728 0.807 0.783; H 0.623 2.469 0.645"}}, "rates": {"method": "Transition-state theory for this one path, with no tunnelling or recrossing. It's capped where the step or its reverse would outrun the collisions of hard spheres 5 Å across. It's the forward rate alone, in the high-pressure limit, so a small molecule at a reactor's pressure can be far slower, and a surface far faster. The rates aren't checked against measurements, and an error of 10 kJ/mol changes one 8-fold at 300 °C. The methods share their entropies, whose error can be tenfold too, and isn't in the spread.", "200 °C": {"log10_of_the_rate_per_s": {"ωB97M-V": -22.5, "PBE0-D3(BJ)": -21.5, "r²SCAN-D4": -20.6, "ωB97M(2)": -22.9, "CCSD(T)": -22.9}, "spread_across_methods_in_powers_of_ten": 2.3, "in_ωB97M-V": {"set_by": "the saddle", "ΔH_kJ_per_mol": 313, "log10_of_the_prefactor_of_exp(−ΔH/RT)_per_s": 12.1}}, "300 °C": {"log10_of_the_rate_per_s": {"ωB97M-V": -16.3, "PBE0-D3(BJ)": -15.5, "r²SCAN-D4": -14.8, "ωB97M(2)": -16.6, "CCSD(T)": -16.7}, "spread_across_methods_in_powers_of_ten": 1.9, "in_ωB97M-V": {"set_by": "the saddle", "ΔH_kJ_per_mol": 313, "log10_of_the_prefactor_of_exp(−ΔH/RT)_per_s": 12.2}}, "400 °C": {"log10_of_the_rate_per_s": {"ωB97M-V": -12.0, "PBE0-D3(BJ)": -11.3, "r²SCAN-D4": -10.7, "ωB97M(2)": -12.3, "CCSD(T)": -12.3}, "spread_across_methods_in_powers_of_ten": 1.6, "in_ωB97M-V": {"set_by": "the saddle", "ΔH_kJ_per_mol": 312, "log10_of_the_prefactor_of_exp(−ΔH/RT)_per_s": 12.2}}}, "species": [{"species": "SiMe3(NHiPr)", "name": "(isopropylamino)trimethylsilane", "formula": "C6H17NSi", "spin": "singlet", "starts_relaxed": {"by the learned potential": 32, "by DFT, until clearly higher": 3}, "in_PBE0-D3(BJ)": {"bonds_to_the_centre": [{"ligand": "Me", "count": 3, "distances_Å": {"Si–C": 1.873}, "bond_order": 0.86, "relaxed_force_constant_N_per_m": 282, "ligand's_intrinsic_charge_e": -0.31}, {"ligand": "NHiPr", "count": 1, "distances_Å": {"Si–N": 1.724}, "bond_order": 0.87, "relaxed_force_constant_N_per_m": 396, "ligand's_intrinsic_charge_e": -0.36}], "angles_degrees": {"C–Si–C": [108, 110, 111], "C–Si–N": [106, 109, 113]}, "centre's_charge_e": {"intrinsic": 1.3, "Bader": 2.94}, "dipole_moment_D": 0.44, "highest_filled_level_eV": -6.34, "orbital_gap_eV": 6.08, "zero_point_energy_kJ_per_mol": 580.8, "entropy_at_298_K_J_per_mol_K": 464, "strongest_harmonic_infrared_bands_[cm⁻¹,km/mol]": [[850, 152], [904, 129], [1204, 88], [1270, 97], [3125, 73]], "atoms_Å": "Si 0.000 0.000 0.000; C 1.558 -1.032 0.120; H 2.450 -0.402 0.110; H 1.564 -1.621 1.039; H 1.640 -1.726 -0.721; C -0.196 1.089 1.507; H 0.652 1.771 1.603; H -0.251 0.492 2.420; H -1.101 1.698 1.442; C 0.136 1.061 -1.543; H -0.732 1.716 -1.648; H 1.031 1.688 -1.518; H 0.195 0.441 -2.441; C -2.080 -3.348 -0.448; C -1.656 -2.021 -1.061; C -2.691 -1.525 -2.064; N -1.375 -1.039 -0.033; H -3.007 -3.222 0.120; H -1.315 -3.716 0.236; H -2.259 -4.105 -1.215; H -0.718 -2.190 -1.603; H -3.645 -1.342 -1.561; H -2.866 -2.258 -2.856; H -2.368 -0.590 -2.523; H -2.185 -0.789 0.512"}}, {"species": "SiHMe3", "name": "trimethylsilane", "formula": "C3H10Si", "spin": "singlet", "starts_relaxed": {"by the learned potential": 16, "by DFT, until clearly higher": 1}, "in_PBE0-D3(BJ)": {"bonds_to_the_centre": [{"ligand": "H", "count": 1, "distances_Å": {"Si–H": 1.493}, "bond_order": 0.92, "relaxed_force_constant_N_per_m": 271, "ligand's_intrinsic_charge_e": -0.16}, {"ligand": "Me", "count": 3, "distances_Å": {"Si–C": 1.873}, "bond_order": 0.91, "relaxed_force_constant_N_per_m": 285, "ligand's_intrinsic_charge_e": -0.29}], "angles_degrees": {"C–Si–C": [110], "C–Si–H": [109]}, "centre's_charge_e": {"intrinsic": 1.03, "Bader": 2.81}, "dipole_moment_D": 0.59, "highest_filled_level_eV": -8.54, "orbital_gap_eV": 8.36, "zero_point_energy_kJ_per_mol": 311.5, "entropy_at_298_K_J_per_mol_K": 331, "strongest_harmonic_infrared_bands_[cm⁻¹,km/mol]": [[868, 61], [911, 317], [1273, 77], [2176, 158], [3130, 58]], "atoms_Å": "Si 0.000 0.000 0.000; H -1.474 -0.203 0.126; C 0.868 -1.176 1.171; H 0.572 -0.993 2.206; H 1.953 -1.056 1.107; H 0.632 -2.216 0.934; C 0.400 1.775 0.447; H 0.096 2.003 1.471; H -0.112 2.474 -0.218; H 1.474 1.962 0.366; C 0.504 -0.354 -1.769; H -0.006 0.313 -2.466; H 1.581 -0.216 -1.899; H 0.263 -1.381 -2.051"}}, {"species": "HN=CMe2", "name": "2-propanimine", "formula": "C3H7N", "smiles": "CC(C)=N", "spin": "singlet"}], "run_times": ["search over shapes, conformers and spins, with the learned potential OrbMol-v2, 3 runs (11 to 25 atoms): 21 to 116 s each on 4 vCPUs (AMD EPYC).", "PBE0-D3(BJ) relaxations and vibrations, in the DFT code (25 atoms): 159 s on 8 vCPUs (AMD EPYC).", "single points in four functionals, with PBE0's charges and bond orders, in the DFT code, 2 runs (25 atoms): 144 to 149 s each on 8 vCPUs (AMD EPYC).", "PBE0-D3(BJ) relaxations and vibrations, in the DFT code, 2 runs (11 to 14 atoms): 23 to 34 s each on 4 vCPUs (AMD EPYC).", "single points in four functionals, with PBE0's charges and bond orders, in the DFT code, 2 runs (11 to 14 atoms): 48 to 56 s each on 4 vCPUs (AMD EPYC).", "CCSD(T) in a triple-zeta basis, and MP2 in a quadruple-zeta one, in the DFT code, 2 runs (25 atoms): 365 to 378 s each on 32 vCPUs (AMD EPYC).", "CCSD(T) in a triple-zeta basis, and MP2 in a quadruple-zeta one, in the DFT code (14 atoms): 14 s on 16 vCPUs (AMD EPYC).", "CCSD(T) in a triple-zeta basis, and MP2 in a quadruple-zeta one, in the DFT code (11 atoms): 25 s on 8 vCPUs (AMD EPYC).", "search for the saddle point, with the learned potential OrbMol-v2 (25 atoms): 367 s on 4 vCPUs (AMD EPYC).", "PBE0-D3(BJ) saddle search and vibrations, in the DFT code (25 atoms): 116 s on 8 vCPUs (AMD EPYC)."]}